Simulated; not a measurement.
{"material": "amorphous SiO₂/largely crystalline HfO₂ with an oxide layer of U, at 10.9×10¹⁴ cations/cm²", "family": "thinner and thicker dipole layers between amorphous silica and largely crystalline hafnia", "design": {"dopant": "U", "codopant": null, "share": 50, "cations": 12}, "added_cations_1e14_per_cm2": {"U": 10.88}, "method": "Learned potentials made this structure. NEP89 quenched the two films, and PET-MAD relaxed them, and then, with every mass set to 25 u, melted the middle of the stack at 5000 K, held it at 3200 K for 4.5 ps, cooled it to 1400 K in 9 ps and then to 100 K, and relaxed it. r²SCAN at 500 eV (PAW, Γ point, dipole correction) then relaxed it for up to 12 steps, towards 0.12 eV/Å. Atoms tagged 0 stayed where the potentials put them, and those tagged 2 moved as one body. The undoped stacks' and crystalline oxides' values were calculated beforehand in the DFT code, with the same PAW files. A threshold shift is the vacuum step of a blank, which is the same stack with a layer of HfO₂, less this stack's. The blank's layer has as many cations as this one. What HSE06 adds to the blank is taken from a blank with eight. No cell was tested for whether bonds still join the silica to the hafnia.", "check_against_measurements": "At this dose the method failed its check. With La, Al and Y, mean shifts from the blank were 0.37 V off, where predicting no shift gives 0.29, though the three came out in the measured order. From the stack with no layer, which wasn't the check's zero, they were 0.20 V off. The measured values were interpolated or scaled from other doses, and the other elements and quantities are unchecked at this one. No measured shift was compared for U.", "limits": "There is no silicon channel, gate metal or fixed charge, and the layer was put at the interface by hand. The potentials have no explicit long-range electrostatics. PET-MAD's energies favour large dipoles more than r²SCAN's do, so it probably exaggerates differences between layers. The slab's free faces can set its gap. The melt's height is fixed by an assumed volume for each oxide, which the added thickness mostly repeats.", "note": "This is one small glass. Its step scatters from glass to glass by 0.6 to 1.2 V, depending on the layer, so only the mean of many is a prediction. A state's shares are as the DFT code divides it among the atoms, and another division would give other shares.", "zero_of_the_shifts": "The blank only adds HfO₂ to HfO₂, which should shift nothing, yet its vacuum step lies 0.41 ± 0.05 V from that of the stack with no layer, for an unknown cause. So the zero of these shifts is unsure by about that much, and those from the blank were mostly more negative than the measured ones. This layer's mean shift is negative from the blank and positive from the stack with no layer, so the calculation doesn't show which way it moves a threshold.", "threshold_shift_of_all_cells_V": {"mean": -0.301, "standard_error": 0.068, "cells": 117, "mean_from_the_stack_with_no_layer": 0.096}, "r2SCAN": {"vacuum_step_hafnia_less_silica_eV": -1.044, "slab_gap_eV": 1.545, "highest_filled_state_shares": {"O": 0.93, "Si": 0.0, "Hf": 0.05, "U": 0.02}, "lowest_empty_state_shares": {"O": 0.11, "Si": 0.0, "Hf": 0.0, "U": 0.89}, "threshold_shift_V": -0.948, "largest_force_left_eV_per_angstrom": 0.069, "dopants": {"U": {"effective_coordination_number": 4.13, "oxygen_bond_angstrom": 1.985, "share_of_its_oxygens_on_Si": 0.19, "share_of_its_oxygens_on_Hf": 0.34}}, "Si_O_Si_bridges": 43, "oxygens_on_one_Si": 10, "O_O_bonds": 0}, "structure_from_the_learned_potentials": {"cell_angstrom": [10.5, 10.5, 33.0], "elements": "O O Si O Si Si Si O O O O Si O O O O O O O Si O Si O Si O Si Si O O Si O Si O O O O O Si O O Si O Si Si O O Si O O O O Si Si O O O Si O Si O O O O O O O O Si O Si Si O Hf O O Hf O Hf O O Hf O Hf O O O O O Hf Hf O O Hf O O O O Hf O O Hf O O O O O O O Hf Hf O O O O Hf O Hf O Hf Hf O O Hf Hf Hf O O Hf O O Hf O Hf O O O O Hf O Hf O O O O O O U O O O O O U O O O U O O O U U U O O O O O O U O U U O O O O O O O O O O U U O O O O O O U", "tags": "011100011011011010010101011011011011110001000101111110110001100010011101221111111222212112211211212112111122122121222221122211212222211122112121111111111111111111111111111111111111111111111111", "positions_angstrom": [[1.367, 3.552, 9.088], [0.187, 5.428, 10.609], [6.77, 5.08, 9.567], [4.071, 5.254, 11.514], [2.68, 0.043, 7.293], [1.785, 3.06, 7.592], [7.221, 2.867, 5.977], [7.05, 2.903, 15.066], [9.059, 10.06, 11.032], [1.906, 1.447, 7.525], [3.67, 0.382, 11.592], [3.679, 10.094, 15.435], [5.672, 4.278, 8.68], [3.301, 8.614, 15.973], [5.166, 10.495, 15.983], [3.459, 10.0, 8.639], [3.471, 3.46, 13.384], [0.466, 3.497, 6.667], [2.461, 7.602, 8.618], [1.915, 3.012, 13.194], [6.526, 1.433, 5.576], [2.469, 0.071, 12.648], [8.234, 2.994, 7.329], [7.662, 0.087, 10.365], [9.153, 5.465, 6.599], [4.849, 6.698, 11.31], [6.714, 2.612, 13.559], [6.089, 9.77, 6.81], [7.865, 1.626, 9.977], [5.105, 1.085, 11.784], [8.081, 5.749, 8.917], [0.017, 9.304, 10.944], [7.373, 4.064, 10.645], [5.876, 3.805, 6.19], [1.775, 1.41, 13.234], [1.257, 9.854, 11.84], [6.05, 6.308, 10.303], [0.652, 3.882, 10.492], [10.291, 7.312, 7.912], [7.688, 7.738, 7.387], [4.943, 3.433, 7.5], [8.545, 8.01, 17.124], [8.811, 6.591, 7.72], [9.366, 3.856, 6.447], [3.839, 0.305, 6.145], [3.915, 7.906, 10.711], [5.399, 0.698, 6.542], [1.651, 3.533, 11.69], [8.562, 6.021, 12.228], [8.684, 5.631, 20.067], [5.546, 7.109, 12.694], [10.144, 6.293, 11.877], [8.282, 2.799, 10.984], [5.242, 8.067, 8.6], [6.257, 0.097, 11.206], [9.847, 2.983, 10.734], [3.756, 8.474, 9.171], [8.5, 3.417, 5.057], [6.584, 8.789, 7.977], [4.829, 2.612, 11.187], [10.255, 7.813, 11.446], [1.533, 9.385, 6.996], [3.312, 3.668, 7.29], [7.314, 9.8, 9.026], [5.629, 1.426, 13.304], [0.505, 9.265, 9.389], [5.182, 1.82, 7.732], [6.377, 0.308, 17.057], [7.982, 2.419, 12.545], [4.514, 3.862, 12.212], [1.046, 8.33, 8.175], [0.163, 7.338, 15.509], [8.284, 9.6, 26.408], [4.786, 0.536, 27.936], [8.264, 6.801, 23.976], [9.97, 8.004, 23.829], [2.61, 5.917, 15.252], [3.112, 0.622, 19.745], [7.1, 3.716, 21.915], [2.693, 7.024, 21.884], [1.181, 10.498, 22.479], [10.031, 5.468, 26.127], [1.28, 4.349, 26.412], [3.034, 0.212, 26.124], [3.032, 5.46, 26.118], [3.433, 4.842, 20.207], [10.034, 0.218, 26.116], [3.735, 1.592, 22.8], [6.676, 2.979, 23.79], [6.534, 6.936, 27.509], [1.282, 0.534, 27.937], [2.986, 9.543, 22.689], [8.177, 5.494, 22.285], [1.279, 2.976, 27.887], [1.268, 6.816, 23.951], [1.112, 9.362, 24.295], [4.779, 2.978, 27.891], [4.807, 10.482, 22.633], [3.032, 2.934, 25.93], [8.126, 8.198, 19.81], [8.2, 0.18, 22.663], [8.281, 5.788, 27.943], [4.84, 3.779, 24.267], [1.156, 4.139, 24.305], [2.696, 4.285, 22.325], [9.929, 9.424, 22.335], [10.032, 8.191, 25.93], [6.533, 8.189, 25.926], [6.474, 7.799, 23.706], [10.034, 6.938, 27.515], [4.783, 5.787, 27.932], [8.765, 5.029, 14.858], [10.034, 2.942, 25.929], [8.431, 1.634, 24.081], [3.034, 6.933, 27.505], [3.033, 8.186, 25.922], [10.034, 1.684, 27.51], [6.535, 0.217, 26.119], [6.534, 1.682, 27.514], [3.058, 7.886, 23.822], [10.167, 3.988, 22.04], [8.284, 0.535, 27.936], [1.283, 9.6, 26.408], [3.033, 1.683, 27.515], [6.169, 8.788, 20.024], [1.089, 3.871, 19.608], [8.282, 8.23, 27.882], [2.945, 2.995, 23.838], [4.782, 8.228, 27.88], [8.285, 2.976, 27.884], [4.782, 4.345, 26.412], [6.534, 5.464, 26.12], [8.283, 4.352, 26.414], [1.698, 1.448, 20.974], [7.11, 5.079, 17.216], [6.696, 6.661, 21.989], [1.285, 8.228, 27.881], [4.784, 9.599, 26.408], [4.937, 9.366, 24.307], [10.076, 2.791, 23.786], [1.285, 5.787, 27.938], [1.789, 9.441, 20.568], [6.528, 2.938, 25.933], [1.24, 1.613, 23.772], [5.915, 4.111, 19.231], [9.676, 9.815, 14.172], [9.145, 9.039, 15.69], [4.73, 10.206, 20.641], [1.013, 6.445, 20.091], [1.552, 3.561, 16.873], [3.124, 9.504, 18.48], [9.987, 5.281, 17.158], [7.141, 6.068, 13.726], [8.544, 3.124, 19.142], [7.526, 0.975, 20.604], [2.752, 1.894, 18.264], [9.549, 6.961, 19.029], [4.215, 4.207, 16.943], [5.756, 5.8, 15.003], [2.82, 0.917, 15.799], [2.541, 7.885, 19.497], [6.601, 2.521, 19.896], [0.335, 5.452, 15.245], [8.238, 9.362, 24.256], [0.431, 0.06, 16.485], [7.727, 10.495, 16.213], [8.33, 4.206, 24.169], [6.355, 1.23, 22.929], [2.888, 6.352, 18.048], [10.411, 2.537, 20.24], [9.444, 2.491, 16.375], [1.277, 5.594, 22.122], [4.061, 6.665, 16.207], [9.817, 1.402, 21.988], [4.723, 6.866, 23.909], [6.549, 1.852, 17.654], [7.799, 7.754, 14.409], [9.985, 6.65, 22.166], [5.979, 4.035, 12.987], [4.52, 2.186, 19.957], [5.405, 7.317, 17.169], [6.612, 9.26, 22.126], [4.566, 7.628, 19.876], [3.537, 4.038, 18.635], [8.116, 3.687, 16.81], [0.36, 8.156, 18.394], [0.932, 3.531, 14.37], [0.095, 1.355, 18.74], [3.301, 9.858, 13.84], [6.219, 9.877, 18.382], [0.489, 5.923, 13.203], [1.15, 1.751, 16.68]]}, "structure_after_r2SCAN": {"cell_angstrom": [10.5, 10.5, 33.0], "elements": "O O Si O Si Si Si O O O O Si O O O O O O O Si O Si O Si O Si Si O O Si O Si O O O O O Si O O Si O Si Si O O Si O O O O Si Si O O O Si O Si O O O O O O O O Si O Si Si O Hf O O Hf O Hf O O Hf O Hf O O O O O Hf Hf O O Hf O O O O Hf O O Hf O O O O O O O Hf Hf O O O O Hf O Hf O Hf Hf O O Hf Hf Hf O O Hf O O Hf O Hf O O O O Hf O Hf O O O O O O U O O O O O U O O O U O O O U U U O O O O O O U O U U O O O O O O O O O O U U O O O O O O U", "tags": "011100011011011010010101011011011011110001000101111110110001100010011101221111111222212112211211212112111122122121222221122211212222211122112121111111111111111111111111111111111111111111111111", "positions_angstrom": [[1.367, 3.552, 9.088], [0.163, 5.432, 10.676], [6.77, 5.076, 9.568], [4.066, 5.304, 11.592], [2.68, 0.043, 7.293], [1.785, 3.06, 7.592], [7.221, 2.867, 5.977], [6.989, 2.852, 15.115], [9.038, 10.045, 11.034], [1.906, 1.447, 7.525], [3.656, 0.383, 11.626], [3.573, 10.03, 15.469], [5.672, 4.278, 8.68], [3.327, 8.521, 16.006], [5.026, 10.546, 16.004], [3.459, 10.0, 8.639], [3.431, 3.509, 13.446], [0.466, 3.497, 6.667], [2.461, 7.602, 8.618], [1.887, 3.034, 13.219], [6.526, 1.433, 5.576], [2.436, 0.08, 12.66], [8.234, 2.994, 7.329], [7.648, 0.093, 10.365], [9.153, 5.465, 6.599], [4.859, 6.723, 11.307], [6.686, 2.622, 13.588], [6.089, 9.77, 6.81], [7.875, 1.634, 9.997], [5.082, 1.108, 11.8], [8.081, 5.749, 8.917], [-0.0, 9.299, 10.944], [7.364, 4.069, 10.659], [5.876, 3.805, 6.19], [1.777, 1.435, 13.24], [1.221, 9.879, 11.847], [6.022, 6.296, 10.282], [0.648, 3.892, 10.504], [10.291, 7.312, 7.912], [7.688, 7.738, 7.387], [4.943, 3.433, 7.5], [8.288, 7.858, 17.172], [8.811, 6.591, 7.72], [9.366, 3.856, 6.447], [3.839, 0.305, 6.145], [3.917, 7.927, 10.715], [5.399, 0.698, 6.542], [1.653, 3.555, 11.707], [8.483, 6.05, 12.239], [8.401, 5.58, 20.218], [5.613, 7.163, 12.657], [10.084, 6.3, 11.933], [8.277, 2.809, 11.009], [5.242, 8.067, 8.6], [6.235, 0.136, 11.196], [9.846, 2.99, 10.763], [3.756, 8.474, 9.171], [8.5, 3.417, 5.057], [6.584, 8.789, 7.977], [4.783, 2.65, 11.242], [10.254, 7.817, 11.492], [1.533, 9.385, 6.996], [3.312, 3.668, 7.29], [7.314, 9.8, 9.026], [5.607, 1.438, 13.318], [0.505, 9.265, 9.389], [5.182, 1.82, 7.732], [6.171, 0.286, 17.158], [7.958, 2.456, 12.576], [4.481, 3.898, 12.273], [1.046, 8.33, 8.175], [0.069, 7.234, 15.658], [7.928, 9.497, 26.562], [4.43, 0.432, 28.089], [7.924, 6.699, 24.138], [9.615, 7.903, 23.994], [2.446, 5.858, 15.377], [2.769, 0.54, 19.882], [6.775, 3.59, 22.043], [2.348, 6.981, 22.017], [0.818, 10.388, 22.626], [9.675, 5.365, 26.28], [0.923, 4.246, 26.566], [2.678, 0.109, 26.278], [2.676, 5.356, 26.271], [3.211, 4.965, 20.381], [9.678, 0.114, 26.27], [3.405, 1.524, 22.93], [6.322, 2.876, 23.944], [6.178, 6.832, 27.662], [0.926, 0.431, 28.09], [2.639, 9.478, 22.825], [7.837, 5.388, 22.448], [0.923, 2.873, 28.04], [0.952, 6.711, 24.094], [0.76, 9.262, 24.431], [4.422, 2.874, 28.044], [4.46, 10.401, 22.771], [2.675, 2.83, 26.084], [7.788, 8.117, 19.868], [7.843, 0.088, 22.815], [7.925, 5.684, 28.096], [4.488, 3.674, 24.42], [0.8, 4.043, 24.434], [2.392, 4.241, 22.487], [9.574, 9.305, 22.482], [9.676, 8.088, 26.083], [6.176, 8.086, 26.079], [6.13, 7.701, 23.861], [9.677, 6.835, 27.668], [4.427, 5.683, 28.085], [8.649, 5.012, 14.904], [9.678, 2.838, 26.082], [8.079, 1.527, 24.237], [2.678, 6.829, 27.659], [2.677, 8.082, 26.075], [9.678, 1.581, 27.664], [6.178, 0.113, 26.272], [6.178, 1.579, 27.668], [2.736, 7.829, 23.984], [9.836, 3.868, 22.185], [7.928, 0.431, 28.09], [0.927, 9.496, 26.561], [2.677, 1.579, 27.668], [5.878, 8.812, 20.122], [0.879, 3.821, 19.891], [7.926, 8.126, 28.036], [2.606, 2.908, 23.987], [4.426, 8.124, 28.033], [7.929, 2.873, 28.038], [4.426, 4.241, 26.565], [6.178, 5.361, 26.274], [7.927, 4.248, 26.568], [1.345, 1.389, 21.11], [6.864, 4.927, 17.305], [6.354, 6.529, 22.174], [0.929, 8.125, 28.034], [4.428, 9.495, 26.562], [4.576, 9.27, 24.444], [9.728, 2.675, 23.956], [0.929, 5.684, 28.092], [1.439, 9.4, 20.696], [6.172, 2.834, 26.087], [0.902, 1.521, 23.898], [5.582, 4.057, 19.396], [9.612, 9.868, 14.442], [9.023, 8.992, 15.878], [4.385, 10.179, 20.77], [0.662, 6.433, 20.261], [1.308, 3.531, 16.974], [2.807, 9.361, 18.659], [9.694, 5.214, 17.281], [7.096, 6.126, 13.772], [8.247, 3.057, 19.316], [7.142, 0.857, 20.706], [2.471, 1.798, 18.358], [9.239, 6.873, 19.122], [3.976, 4.222, 17.166], [5.68, 6.003, 15.043], [2.577, 0.742, 15.892], [2.275, 7.774, 19.736], [6.283, 2.462, 20.026], [0.222, 5.368, 15.354], [7.879, 9.261, 24.394], [0.247, -0.032, 16.77], [7.578, 10.424, 16.43], [7.974, 4.101, 24.302], [6.009, 1.13, 23.09], [2.621, 6.251, 18.202], [10.09, 2.476, 20.419], [9.313, 2.455, 16.406], [0.953, 5.502, 22.296], [3.905, 6.532, 16.401], [9.472, 1.297, 22.138], [4.372, 6.778, 24.061], [6.333, 1.826, 17.77], [7.795, 7.824, 14.425], [9.664, 6.518, 22.358], [5.945, 4.064, 13.064], [4.167, 2.16, 20.076], [5.197, 7.106, 17.475], [6.264, 9.167, 22.252], [4.305, 7.603, 20.043], [3.212, 4.01, 18.866], [7.96, 3.61, 16.906], [0.03, 8.074, 18.504], [0.876, 3.526, 14.393], [-0.162, 1.424, 18.843], [3.217, 9.835, 13.869], [5.867, 9.854, 18.454], [0.335, 5.929, 13.319], [0.965, 1.678, 16.797]]}, "run_times": ["melt and quench of 2 cells with the learned potential PET-MAD, 64 runs (192 atoms): 3,184 to 7,906 s each on 4 vCPUs (AMD EPYC, Intel Xeon).", "r²SCAN relaxation, 128 runs (192 atoms): 1,016 to 10,690 s each on 16 vCPUs (AMD EPYC, Intel Xeon).", "HSE06 single point, 4 runs (192 atoms): 844 to 1,442 s each on 16 vCPUs (AMD EPYC)."]}